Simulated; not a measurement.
{"material": "amorphous Zn₅₇In₄₃ oxide", "nominal_atomic_percent": {"In": 19.41, "O": 54.85, "Zn": 25.73}, "how_its_cells_were_made": "The learned potential PET-MAD-S 1.6 cooled 6 melts of about 103 atoms (starting temperature 2900 to 3400 K) at 63 to 75 K/ps, with its pressure corrected to DFT's, to 45% of their starting temperature, and then to 300 K in a few ps. VASP, in r²SCAN+rVV10 without spin, then relaxed each glass's atoms and volume at 0 K. Springs kept the hot anions from pairing. So fast a quench leaves more disorder than a real glass has, and the composition may really crystallise or unmix.", "cell": "Number 3 of 6. One cell's values scatter about the glass's.", "atoms_in_the_cell": {"In": 20, "O": 57, "Zn": 27}, "structure": {"method": "A learned potential's quench, last relaxed in r²SCAN+rVV10 by our DFT code.", "cubic_cell_side_angstrom": 10.943, "positions_angstrom": {"In": [[10.65, 9.94, 6.05], [9.52, 1.09, 9.2], [1.52, 7.16, 5.6], [1.34, 2.13, 6.79], [5.8, 0.39, 4.33], [8.12, 1.06, 6.33], [5.74, 8.21, 10.14], [7.22, 3.82, 4.04], [4.07, 5.08, 5.77], [7.03, 3.38, 8.05], [10.84, 1.64, 3.84], [8.97, 10.09, 2.87], [10.82, 4.11, 9.65], [1.47, 9.68, 8.67], [0.07, 7.08, 0.15], [7.18, 1.26, 0.96], [7.93, 4.08, 0.46], [7.16, 6.89, 2.31], [4.78, 4.06, 1.89], [9.78, 4.34, 6.34]], "O": [[7.43, 7.83, 0.33], [4.26, 10.82, 3.02], [6.44, 9.72, 5.45], [1.66, 0.66, 4.23], [7.01, 10.7, 2.45], [5.39, 6.81, 6.14], [6.29, 1.32, 7.56], [5.07, 4.08, 7.49], [3.11, 2.86, 2.73], [2.87, 3.23, 6.0], [9.49, 0.14, 4.69], [6.39, 5.28, 1.23], [3.2, 8.74, 5.13], [9.66, 7.89, 9.64], [6.82, 2.81, 10.1], [8.51, 7.53, 6.6], [0.18, 3.56, 2.91], [1.33, 3.09, 0.17], [0.66, 2.42, 8.65], [3.51, 9.56, 8.0], [10.62, 2.6, 5.65], [10.28, 9.1, 1.31], [0.19, 10.87, 9.79], [4.37, 6.94, 9.31], [5.23, 4.36, 4.02], [0.39, 6.4, 2.09], [10.65, 5.86, 5.14], [10.2, 0.82, 2.02], [8.33, 5.52, 3.5], [8.89, 2.47, 7.72], [0.14, 8.52, 4.57], [9.52, 2.72, 10.63], [7.88, 2.87, 2.16], [1.74, 8.28, 10.21], [7.15, 1.87, 4.74], [6.18, 9.16, 8.38], [9.07, 10.49, 7.42], [7.02, 5.55, 8.78], [3.76, 1.39, 8.92], [10.09, 5.3, 8.09], [8.19, 0.07, 10.53], [4.23, 4.11, 10.56], [2.66, 5.9, 4.33], [4.75, 9.61, 0.26], [9.46, 5.44, 0.05], [4.2, 0.91, 5.66], [7.7, 4.41, 6.12], [5.31, 7.8, 2.95], [1.25, 5.67, 10.02], [2.25, 0.27, 0.57], [2.37, 8.64, 2.28], [0.55, 8.35, 7.26], [1.33, 0.04, 6.92], [2.78, 6.42, 7.12], [8.38, 8.2, 3.38], [3.19, 5.47, 1.76], [5.19, 1.96, 1.16]], "Zn": [[2.42, 6.75, 9.0], [9.24, 7.23, 4.77], [0.5, 8.2, 2.73], [8.26, 6.5, 9.86], [3.43, 7.05, 2.82], [0.38, 10.71, 0.79], [4.87, 2.34, 10.18], [5.07, 5.15, 9.21], [5.24, 8.29, 4.86], [8.81, 9.25, 10.74], [10.21, 5.27, 3.15], [10.72, 2.63, 1.22], [5.43, 9.55, 2.04], [2.88, 9.3, 0.5], [1.95, 4.52, 3.02], [5.11, 10.83, 8.38], [4.33, 7.84, 7.46], [3.14, 10.35, 6.23], [3.46, 1.2, 1.73], [7.08, 6.17, 6.84], [3.15, 2.03, 4.42], [4.43, 2.23, 7.14], [7.52, 9.17, 7.01], [2.59, 9.99, 3.66], [2.48, 4.65, 0.18], [10.04, 7.22, 7.84], [1.98, 1.61, 9.97]]}}, "density": {"method": "The volume that VASP's r²SCAN+rVV10 gave after the learned potential's quench.", "known_error": "It was 4% from the measured density (root mean square) in 45 oxide glasses and dense films.", "g_per_cm3": 6.3}, "thermal_conductivity": {"method": "Calculated by the harmonic theory of Allen and Feldman, in r²SCAN+rVV10 without spin, by our plane-wave PAW DFT code. That relaxed the cell's atoms again at its volume, to 0.003 eV/Å, and found its force constants by perturbation theory, at 500 eV and Γ. They were interpolated to 4×4×4 wavevectors, with the long-ranged forces of the Born charges. A mode's diffusivity sums its couplings to the others by the heat flux, and we gave that sum's delta function a Gaussian's standard deviation of 0.87 meV, which is four spacings of the lower half of the modes. The modes have Bose–Einstein statistics, and the structure is frozen at every temperature. Anharmonicity, the long free paths of sound waves, any electrons' heat and a film's interfaces are left out.", "known_error": "It usually reads low, and it failed its check on films. For about 55 bulk oxide glasses at room temperature, it gave a median 0.8 of the measured value, and 0.65 to 1.1 for eight in ten. About a quarter of those were measured as diffusivities, which we multiplied by our own heat capacities. For 19 oxide and nitride films the median was 0.8 too, but that range was 0.5 to 1.6, and it predicted the changes between one laboratory's films no better than assuming none. In–Zn and In–Ga–Zn oxides read 0.45 to 0.75, and no oxide of Hf or Zr could be checked. Other temperatures are nearly unchecked, and the cold values can be much lower still, as Si₃N₄'s was at 100 K.", "at_300_k_w_per_m_k": 0.793, "along_x_y_and_z_at_300_k_w_per_m_k": [0.778, 0.825, 0.777], "by_temperature_w_per_m_k": {"100 K": 0.484, "150 K": 0.613, "200 K": 0.698, "250 K": 0.755, "300 K": 0.793, "400 K": 0.839, "500 K": 0.864, "600 K": 0.878}}, "dielectric_response": {"method": "Perturbation theory in r²SCAN+rVV10 by our DFT code, on a shifted 2×2×2 mesh, with the ions' part from the harmonic modes at Γ. One soft mode can dominate that part in a cell.", "known_error": "These weren't themselves checked against measurements. In 356 oxide cells both constants were a median 2% above those of a method in VASP, whose static constant erred by about 25% against measured oxides. That one was 1.6 to 1.8 times too high for five of nine films with much La or Zr, and only 0.4 to 0.6 of the four highest measured constants, those of Nb₂O₅, SrTa₂O₆, LaLuO₃ and a bismuth borate.", "electronic_dielectric_constant": 4.59, "static_dielectric_constant": 16.2, "mean_born_charges_e": {"In": 3.21, "O": -2.13, "Zn": 2.12}}, "run_times": ["r²SCAN+rVV10 relaxation, perturbation theory with a field and Allen–Feldman sums in our DFT code (104 atoms): 753 s on 16 vCPUs (AMD EPYC)."]}